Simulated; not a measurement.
{"material": "Al0.75Sc0.25N with Ga on 16.7% of the cation sites, as a (0001) film at +3% biaxial strain", "series": ["Al0.75Sc0.25N with 8 X on cation sites, in a cell of 48 formula units, as a film at +3% strain: the element X changes", "Al0.75Sc0.25N with n Ga on cation sites, in a cell of 48 formula units, as a film at +3% strain: the number n changes", "Al0.75Sc0.25N with 8 Ga on cation sites, in a cell of 48 formula units, as a film: the strain changes"], "method": "Plane-wave PAW DFT in our DFT code, with static nuclei, in a neutral periodic cell of 48 formula units, Al28Sc12Ga8N48. Structures were searched with the learned potential PET-MAD, which also proposed the steps, and relaxed on r²SCAN+rVV10's forces at the k-point (¼, ¼, ¼). Values in r²SCAN, PBEsol and LDA are each relaxed again in that functional, on its own lattice, and HSE06's are single points on the r²SCAN+rVV10 structures. Energies, gaps and charges are taken on four k-points that include Γ, after a search for lower electronic states, which also tries spin in the main method, and in the others if the gap is narrow. A gap is between the last filled and the first empty level there, a defect's included. The smooth cutoff is centred at 570 eV, or 510 eV in HSE06. The film is a bulk cell with no surfaces, whose plane is held at this strain from the same composition's stress-free wurtzite phase (positive is tensile). Its height is free. The cations are in one fixed quasi-random arrangement. Coordinations are Hoppe's effective ones, with their weighted bond lengths. The dopants' and vacancies' sites aren't searched again in the reversed state, so it can differ in energy. Uniform reversal is a climbing elastic band on which the columns of atoms along c are held in step. The atoms are otherwise free. A barrier is its top over the starting state. That top wasn't tested for a second unstable direction, so a lower way may lie beside it. The polarisation is half the charge that a reversal moves along c, by Berry phases. Those phases, and the images' and the reversed state's energies, are at (¼, ¼, ¼). The steepest slope is the field along c at which the band's own path would run downhill throughout. Nothing is relaxed in a field, so it only estimates the intrinsic coercive field. Real films switch by nuclei and moving walls, at lower fields. The free path holds no atoms, and its barrier depends on the cell's size. It was searched with PET-MAD, on which its way between the saddles rests. The other methods have only the saddle that is highest in the main one.", "known_errors": ["The checks against measurements give mean differences, for r²SCAN+rVV10 unless another method is named. Our marks were set beforehand. A value's is in brackets, and changes between compositions or stresses have to be within 50% of their size, with 80% going the right way.", "The polarisation, against the remanent one of AlScN, AlBN, AlYN, AlGdN, GaScN and ZnMgO films: 7% off on 15 values (mark 10%); the changes are 37% off; 6 of 6 go the right way. This met our marks.", "The steepest slope of a uniform reversal's energy against its polarisation, in stress-free cells, against alloy films' coercive fields: 4.0 times as large on 9 values (mark 50%). This missed our marks. In clamped AlScN it's 6 times. Films switch by nuclei and moving walls.", "That slope's relative changes, against those of coercive fields: the changes are 39% off; 12 of 14 go the right way. This met our marks.", "Barriers have no measured values. Other dopants weren't checked, nor the effects of vacancies.", "VASP's r²SCAN+rVV10 differs by 1% on 6 barriers (of 228 meV per formula unit on average).", "In undoped crystals, on 24 barriers (of 409 meV per formula unit on average), the differences from the RPA are 3% for r²SCAN+rVV10, 4% for r²SCAN, 8% for PBEsol, 4% for LDA and 2% for HSE06.", "The free path is searched twice, the second time harder, and the lower sound one is kept. ", "Our DFT code warns that the Berry phases' mesh is coarse, but 2×2×4 k-points changed 7 polarisations by 0.2% at most.", "Another quasi-random arrangement of the dopants changed 12 uniform barriers by 4% on average, and 19 meV per formula unit at most."], "starting_state": {"r²SCAN+rVV10": {"a_A": 3.324, "c_A": 4.892, "c_over_a": 1.471, "mean_u": 0.4032, "least_and_most_buckling_of_a_column_A": [0.24, 0.56], "volume_per_cation_site_A3": 23.41, "by_element": {"Al": {"coordination": 4.0, "bond_A": 1.924, "bader_charge_e": 2.49}, "Ga": {"coordination": 4.0, "bond_A": 1.978, "bader_charge_e": 1.64}, "Sc": {"coordination": 4.1, "bond_A": 2.108, "bader_charge_e": 1.9}, "N": {"coordination": 3.8, "bond_A": 1.964, "bader_charge_e": -2.2}}, "mean_stress_in_the_plane_GPa": 9.2}, "gap_eV": {"r²SCAN+rVV10": 3.33, "HSE06": 4.21}}, "uniform_reversal": {"by the layered hexagonal structure": {"motion": "Each buckled layer flattens, and buckles the other way.", "barrier_meV_per_formula_unit": {"r²SCAN+rVV10": 152.5, "r²SCAN": 162.4, "PBEsol": 121.1, "LDA": 116.9, "HSE06": 155.2}, "polarisation_uC_per_cm2": {"r²SCAN+rVV10": 100.9, "r²SCAN": 101.8, "PBEsol": 98.9, "LDA": 99.2}, "steepest_slope_as_a_field_there_and_back_MV_per_cm": {"r²SCAN+rVV10": [17.3, 16.9], "r²SCAN": [17.9, 17.6], "PBEsol": [14.2, 13.8], "LDA": [14.2, 13.8]}, "reversed_state's_energy_meV_per_formula_unit": {"r²SCAN+rVV10": 4.3, "r²SCAN": 4.3, "PBEsol": 3.8, "LDA": 3.9}, "r²SCAN+rVV10": {"anions'_mean_travel_against_the_cations_A": 0.947, "effective_charge_of_an_anion_over_that_travel_e": -3.11, "images": {"charge_switched_uC_per_cm2": [0.0, 7.4, 17.3, 30.2, 47.3, 70.6, 101.2, 132.1, 155.2, 171.6, 184.2, 194.2, 201.8], "energy_meV_per_formula_unit": [0.0, 7.9, 30.5, 62.9, 99.9, 135.2, 152.2, 135.0, 99.9, 65.0, 34.0, 12.0, 4.3], "largest_force_left_eV_per_A": 0.03}}, "top": {"r²SCAN+rVV10": {"a_A": 3.324, "c_A": 4.413, "c_over_a": 1.327, "mean_u": 0.5004, "least_and_most_buckling_of_a_column_A": [-0.01, 0.0], "volume_per_cation_site_A3": 21.12, "by_element": {"Al": {"coordination": 4.0, "bond_A": 1.921, "bader_charge_e": 2.51}, "Ga": {"coordination": 3.9, "bond_A": 1.949, "bader_charge_e": 1.71}, "Sc": {"coordination": 4.7, "bond_A": 2.083, "bader_charge_e": 1.87}, "N": {"coordination": 4.1, "bond_A": 1.96, "bader_charge_e": -2.22}}, "mean_stress_in_the_plane_GPa": -9.8}, "gap_eV": {"r²SCAN+rVV10": 2.21, "HSE06": 3.05}}}}, "lowest_free_path_found": {"search": "PET-MAD relaxed 10 paths, towards 1 reversed state. The one that was kept, by its r²SCAN+rVV10 top, began as the route by the layered hexagonal structure, taken by single columns. It has 18 high summits in PET-MAD, of which r²SCAN+rVV10 refined 1.", "barrier_meV_per_formula_unit": {"r²SCAN+rVV10": 59.8, "r²SCAN": 59.0, "PBEsol": 54.7, "LDA": 55.6, "HSE06": 58.1}, "r²SCAN+rVV10": {"barrier_eV_per_cell": 2.87, "barrier_over_the_lowest_uniform_one": 0.39, "columns_at_the_top": {"under a fifth of the way": 17, "on their way": 2, "over four fifths of the way": 5}}, "top": {"r²SCAN+rVV10": {"a_A": 3.324, "c_A": 4.871, "c_over_a": 1.465, "mean_u": 0.45, "least_and_most_buckling_of_a_column_A": [-0.54, 0.55], "volume_per_cation_site_A3": 23.31, "by_element": {"Al": {"coordination": 3.9, "bond_A": 1.916, "bader_charge_e": 2.49}, "Ga": {"coordination": 4.0, "bond_A": 1.967, "bader_charge_e": 1.65}, "Sc": {"coordination": 4.1, "bond_A": 2.106, "bader_charge_e": 1.9}, "N": {"coordination": 3.8, "bond_A": 1.956, "bader_charge_e": -2.21}}, "mean_stress_in_the_plane_GPa": 6.6}, "gap_eV": {"r²SCAN+rVV10": 2.93, "HSE06": 3.8}}}, "changes": {"from": "Al0.75Sc0.25N with Ga on 16.7% of the cation sites, as a (0001) film at 0% biaxial strain", "the barrier to uniform reversal by the layered hexagonal structure, in meV per formula unit": {"r²SCAN+rVV10": -179.0, "r²SCAN": -176.6, "PBEsol": -172.0, "LDA": -178.3, "HSE06": -176.6, "methods_agree_on_the_sign": "yes"}, "the barrier on the lowest free path found, in meV per formula unit": {"r²SCAN+rVV10": -21.2, "r²SCAN": -18.0, "PBEsol": -23.2, "LDA": -25.7, "HSE06": -17.7, "methods_agree_on_the_sign": "yes"}, "the polarisation that reverses by the layered hexagonal structure, in μC/cm²": {"r²SCAN+rVV10": -18.3, "r²SCAN": -17.5, "PBEsol": -19.5, "LDA": -20.6, "methods_agree_on_the_sign": "yes"}}, "r²SCAN+rVV10_structure_at_the_top_by_the_layered_hexagonal_structure": {"cell_A": [[9.973, 0.0, 0.0], [0.0, 11.516, 0.0], [0.0, 0.0, 8.826]], "fractional_positions": {"Al": "0.9969 0.0059 0.9750; 0.1571 0.2531 0.9793; 0.9988 0.1640 0.2252; 0.1640 0.4135 0.2221; 0.9971 0.0019 0.4761; 0.9934 0.1666 0.7262; 0.9988 0.4989 0.9754; 0.1601 0.9220 0.2279; 0.9953 0.5004 0.4745; 0.1597 0.7530 0.4773; 0.9951 0.6669 0.7240; 0.1583 0.9189 0.7236; 0.3286 0.1706 0.2256; 0.4992 0.4108 0.2304; 0.5055 0.2476 0.4735; 0.3310 0.4966 0.9785; 0.5039 0.7457 0.9732; 0.5025 0.9202 0.2263; 0.5049 0.7513 0.4783; 0.5056 0.9165 0.7249; 0.8372 0.2495 0.9760; 0.6699 0.1623 0.2302; 0.8336 0.2481 0.4751; 0.6731 0.1627 0.7224; 0.8364 0.7505 0.9733; 0.8400 0.9201 0.2259; 0.6712 0.4986 0.4740; 0.8384 0.9179 0.7245", "Ga": "0.1572 0.2497 0.4727; 0.1567 0.4162 0.7276; 0.0014 0.6691 0.2259; 0.6723 0.9987 0.4753; 0.8378 0.4140 0.7232; 0.6713 0.5029 0.9780; 0.8363 0.7516 0.4758; 0.6762 0.6715 0.7238", "Sc": "0.1571 0.7511 0.9753; 0.3304 0.9987 0.9772; 0.5046 0.2507 0.9818; 0.3327 0.9972 0.4743; 0.3267 0.1707 0.7245; 0.5086 0.4168 0.7252; 0.3339 0.6669 0.2264; 0.3284 0.4932 0.4742; 0.3324 0.6709 0.7248; 0.6739 0.9956 0.9757; 0.8347 0.4123 0.2265; 0.6707 0.6697 0.2269", "N": "0.9999 0.0038 0.2271; 0.1604 0.2483 0.2187; 0.9947 0.1633 0.4761; 0.1491 0.4125 0.4655; 0.9981 0.0045 0.7245; 0.1470 0.2538 0.7341; 0.9962 0.1679 0.9760; 0.1628 0.4182 0.9847; 0.0093 0.5057 0.2254; 0.1599 0.7605 0.2301; 0.0009 0.6635 0.4836; 0.1518 0.9143 0.4754; 0.9978 0.5039 0.7247; 0.1519 0.7572 0.7227; 0.9864 0.6575 0.9665; 0.1520 0.9246 0.9761; 0.3322 0.0022 0.2271; 0.5018 0.2445 0.2319; 0.3327 0.1784 0.4711; 0.5122 0.4098 0.4747; 0.3320 0.9887 0.7239; 0.5132 0.2408 0.7233; 0.3203 0.1756 0.9795; 0.5008 0.4265 0.9806; 0.3329 0.4848 0.2248; 0.5008 0.7622 0.2290; 0.3318 0.6773 0.4771; 0.5111 0.9121 0.4772; 0.3236 0.4930 0.7282; 0.5122 0.7553 0.7228; 0.3416 0.6609 0.9763; 0.5009 0.9043 0.9744; 0.6699 0.9981 0.2261; 0.8343 0.2367 0.2306; 0.6692 0.1661 0.4739; 0.8349 0.4140 0.4745; 0.6721 0.9988 0.7256; 0.8323 0.2468 0.7209; 0.6814 0.1698 0.9786; 0.8377 0.4127 0.9756; 0.6559 0.4937 0.2349; 0.8451 0.7601 0.2204; 0.6678 0.6653 0.4752; 0.8388 0.9180 0.4758; 0.6814 0.5073 0.7177; 0.8391 0.7564 0.7290; 0.6708 0.6703 0.9759; 0.8490 0.9109 0.9751"}}, "run_times": ["one route's r²SCAN+rVV10 relaxations and elastic bands in our DFT code, with starts and steps from PET-MAD (96 atoms): 1,185 s on 8 vCPUs (Intel Xeon).", "a search for paths with PET-MAD, and its r²SCAN+rVV10 saddles in our DFT code, 2 runs (96 atoms): 3,998 to 9,085 s each on 16 vCPUs (Intel Xeon).", "r²SCAN+rVV10 single points in our DFT code, with a search for lower electronic states and Bader charges (96 atoms): 864 s on 8 vCPUs (Intel Xeon).", "the phases, bands and saddle relaxed again in r²SCAN, in our DFT code, with steps from PET-MAD (96 atoms): 682 s on 8 vCPUs (Intel Xeon).", "r²SCAN single points in our DFT code, with a search for lower electronic states (96 atoms): 217 s on 8 vCPUs (AMD EPYC 9755).", "the phases, bands and saddle relaxed again in PBEsol, in our DFT code, with steps from PET-MAD (96 atoms): 707 s on 8 vCPUs (Intel Xeon).", "PBEsol single points in our DFT code, with a search for lower electronic states (96 atoms): 106 s on 8 vCPUs (Intel Xeon).", "the phases, bands and saddle relaxed again in LDA, in our DFT code, with steps from PET-MAD (96 atoms): 436 s on 8 vCPUs (Intel Xeon).", "LDA single points in our DFT code, with a search for lower electronic states (96 atoms): 117 s on 8 vCPUs (Intel Xeon).", "HSE06 single points in our DFT code, with a search for lower electronic states (96 atoms): 26 s on one H100.", "r²SCAN+rVV10 single points in our DFT code, with a search for lower electronic states and Berry phases (96 atoms): 406 s on 8 vCPUs (AMD EPYC).", "r²SCAN single points in our DFT code, with a search for lower electronic states and Berry phases (96 atoms): 473 s on 8 vCPUs (AMD EPYC).", "PBEsol single points in our DFT code, with a search for lower electronic states and Berry phases (96 atoms): 135 s on 8 vCPUs (AMD EPYC).", "LDA single points in our DFT code, with a search for lower electronic states and Berry phases (96 atoms): 107 s on 8 vCPUs (AMD EPYC)."]}